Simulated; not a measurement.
{"formula": "Fr3PaS4", "space_group": "Cmmm", "property": "spin–orbit splittings at the band edges", "method": {"name": "r²SCAN with spin–orbit coupling", "program": "dft", "known_error": "In our tests on 11 semiconductors with no atom heavier than tellurium, r²SCAN's split-off energies were typically 5% under the measured ones (in Carrier and Wei, arXiv:cond-mat/0403409), while its gaps are usually too narrow, and its spin splittings have had only one test against measurement (Sakano et al., arXiv:1205.3005)."}, "notes": ["The bands, and so the gap, were made self-consistent with spin–orbit coupling, with no atom moved.", "The crystal has an inversion, which with time reversal keeps every level twofold, so no band's spins are split.", "Coordinates of k are in the reciprocal axes of the conventional cell.", "The remaining notes are on the crystal's structure and ground state.", "Nearly all the compounds of Fr from which the hull is built are copies of like elements' compounds, so a missing competing phase is likelier than usual.", "Few compounds of Pa have been made, so a missing competing phase is likelier than usual.", "The gap in r²SCAN+rVV10 is typically 20 to 30% too narrow, by our tests.", "With spin–orbit coupling a gap in r²SCAN+rVV10 is usually too narrow, so it needn't be nearer the real one than the gap without."], "values": {"r²SCAN_gap_without_the_coupling_eV": 1.7, "r²SCAN_gap_with_the_coupling_eV": 1.43, "valence_top_at": "zone-boundary point k = (0, 0, 0.5)", "conduction_bottom_at": "zone-boundary point k = (0.5, 0.5, 0.5)", "valence_spin_splitting_meV": 0, "valence_spin_splitting_coefficient_α_eV_Å": 0, "conduction_spin_splitting_meV": 0, "conduction_spin_splitting_coefficient_α_eV_Å": 0}, "structure": {"cell": {"a": 9.712, "b": 14.039, "c": 4.286}, "sites": [["Fr", "2a", 0, 0, 0], ["Fr", "4f", 0.25, 0.25, 0.5], ["Pa", "2b", 0.5, 0, 0], ["S", "4h", 0.3152, 0, 0.5], ["S", "4i", 0, 0.3203, 0]], "relaxed_in": "r²SCAN+rVV10", "starting_structure": "a guess, made by putting other elements into another crystal's structure, with its cell estimated from like compounds, by learned potentials and a fit to DFT's volumes"}, "ground_state": {"method": "r²SCAN+rVV10", "program": "dft", "energy_above_hull_meV_per_atom": 0, "magnetic_order": "none"}, "notes_on_the_results": {"notes": ["Without the coupling, the conduction edge at the zone-boundary point k = (0.5, 0.5, 0.5) has three levels within 224 meV. With it, the second pair of levels there lies 425 meV higher than the first, and the third 661 meV higher. The closest fit to one threefold level has a split-off energy of 515 meV. That doesn't count as a value, since they may be unrelated f levels of Pa.", "Without the coupling, the valence edge isn't a threefold level that lies clear of the other bands, so it gets no split-off energy."]}, "run_times": {"this_property": ["r²SCAN single point, 2 runs (8 atoms): 16 s (32 k-points) and 33 s (144 k-points) on 4 vCPUs (Intel Xeon).", "r²SCAN single point with band energies, 3 runs (8 atoms, 32 k-points): from 19 s (bands at 7 k-points) to 41 s (bands at 58 k-points) on 4 vCPUs (Intel Xeon), summing to 84 s.", "r²SCAN+SOC single point with band energies (8 atoms, 32 k-points, with a search for the band edges over many further k-points): 2.5 min on 16 vCPUs (Intel Xeon).", "Together these used 50 vCPU-minutes."]}}